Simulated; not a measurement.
{"formula": "Bi3In5S12", "space_group": "C2/m", "property": "point defect", "of": {"defect": "S vacancy", "site": ["S", "4i", 0.193, 0, 0.3482]}, "method": {"name": "DD-RSH-CAM supercell at one k-point, with the atoms held where r²SCAN left them after a search in PBEsol, and corrected for its size", "program": "VASP 6.6.1, with our DFT code for the band gap and the permittivities, and pydefect 0.10.1 for the correction", "known_error": "Seven anion vacancies' levels were 0.2 eV from measured ones on average."}, "notes": ["The remaining notes are on the crystal's structure and ground state.", "With spin–orbit coupling a gap in r²SCAN is usually too narrow, so it needn't be nearer the real one than the gap without."], "caution": "Some of these results are doubtful; see the notes after them.", "structure": {"cell": {"a": 33.423, "b": 3.892, "c": 14.464, "beta": 90.36}, "sites": [["Bi", "4i", 0.1344, 0, 0.4855], ["Bi", "4i", 0.3228, 0, 0.7699], ["Bi", "4i", 0.447, 0, 0.2902], ["In", "2a", 0, 0, 0], ["In", "2c", 0, 0, 0.5], ["In", "4i", 0.0698, 0, 0.22], ["In", "4i", 0.2179, 0, 0.9161], ["In", "4i", 0.3264, 0, 0.2799], ["In", "4i", 0.4022, 0, 0.0059], ["S", "4i", 0.0057, 0, 0.3187], ["S", "4i", 0.0621, 0, 0.9013], ["S", "4i", 0.1144, 0, 0.6816], ["S", "4i", 0.1251, 0, 0.1028], ["S", "4i", 0.193, 0, 0.3482], ["S", "4i", 0.2217, 0, 0.7372], ["S", "4i", 0.2277, 0, 0.0902], ["S", "4i", 0.3185, 0, 0.4591], ["S", "4i", 0.3376, 0, 0.1016], ["S", "4i", 0.397, 0, 0.6897], ["S", "4i", 0.4472, 0, 0.4729], ["S", "4i", 0.4661, 0, 0.8947]], "relaxed_in": "r²SCAN", "starting_structure": "a calculated one from the Materials Project"}, "values": {"host_band_gap_eV": 2.23, "stable_charges": [2, 0], "further_charges_may_be_stable": true, "transition_levels": [{"charges": "+2/0", "above_valence_band_eV": 1.71, "below_conduction_band_eV": 0.52}]}, "ground_state": {"method": "r²SCAN", "program": "our DFT code", "energy_above_hull_meV_per_atom": 10, "magnetic_order": "none"}, "notes_on_the_results": {"notes": ["Charges from +2 to 0 were calculated, in a supercell of 120 atoms whose images lie 11.7 Å apart. There, at one mean-value k-point, away from Γ, VASP relaxed nine defect structures with PBEsol, and then, with r²SCAN, the best at each charge that the defect held. A relaxation stops, often at its first step in the second functional, once it is predicted to gain under 4 meV more in the first or 8 meV in the second, and that gain is counted. One that runs out of steps may have up to 50 meV left. The size correction (after Kumagai and Oba) uses a static permittivity of 28 to 62 by axis. Of three sites it is on the one that is lowest at a charge of +2, by 1.01 and 1.19 eV in PBEsol. Its other charges were started only there, and on another site its levels may differ. Of the twelve sites that S has, only three were calculated.", "VASP then ran DD-RSH-CAM on three of the defect's structures and on the perfect cell, with the atoms held. Those are the states that were stable in r²SCAN or might become so, and the hybrid hasn't tested any other charge. The valence-band top is the perfect cell's highest level, moved by r²SCAN's step from its k-point to the true top, and the gap of 2.2 eV is DD-RSH-CAM's by our DFT code. These values leave out spin–orbit coupling, which narrows the ground state's gap by 0.12 eV. DD-RSH-CAM's share of exact exchange falls from 100% at short range to 11% at long range, which is the inverse of the crystal's electronic permittivity, and is half way between at 0.4 Å.", "As the Fermi level rises through the gap, the defect's charge goes from +2 to 0. (+2/0) lies 1.71 eV above the valence-band top and 0.52 eV below the conduction-band bottom. It takes more than one electron at once (negative U), and there the charge +1 lies 0.16 eV higher. No negative state was found to be stable in the gap.", "Counting from the valence-band top, the study from r²SCAN's energies, in HSE06's gap of 2.1 eV, has (+2/0) at 1.59 eV. That puts (+2/0) 0.49 eV below HSE06's conduction-band bottom.", "At a charge of +2, its 3 nearest Bi (at first 2.64 to 2.80 Å away) move about 0.45 Å outwards. At a charge of 0, its 3 nearest Bi (at first 2.64 to 2.80 Å away) move by up to 0.5 Å outwards and 0.2 Å inwards.", "No run was made at a negative charge, since the search stops where PBEsol shows no level of the defect's own for more electrons, so such a state isn't ruled out.", "The remaining notes are on the crystal's structure and ground state.", "The ground state's band edges weren't searched for again with spin–orbit coupling, so its gap with that may be too wide.", "Spin–orbit coupling narrows the gap in r²SCAN little, if at all. In our tests on such compounds of Pb, Bi or Po, that gap was typically 20 to 30% narrower than HSE06's, which may itself be too wide."]}, "run_times": {"this_property": ["Our DFT code, r²SCAN DFPT permittivity and Born charges with their ground state (40 atoms, 40 k-points, further k-points of its own for the field's response): 3.8 min on 16 vCPUs (AMD EPYC).", "Our DFT code, RPA@r²SCAN dielectric matrix at one q-point with its ground state (40 atoms, 3 k-points, 3,925 empty bands, 100 eV screening cutoff): 12 min on 16 vCPUs (Intel Xeon).", "Our DFT code, DD-RSH-CAM single point (40 atoms, 10 k-points): 3.9 min on 32 vCPUs (Intel Xeon).", "Our DFT code, DD-RSH-CAM's screened stand-in single point with band energies (40 atoms, 10 k-points, bands at 4 k-points): 7.3 min on 32 vCPUs (Intel Xeon).", "Our DFT code, r²SCAN single point (40 atoms, 20 k-points): 7 s on 16 vCPUs (AMD EPYC).", "Our DFT code, HSE06 single point with band energies (40 atoms, 10 k-points, bands at 4 k-points): 4.7 min on 32 vCPUs (AMD EPYC).", "Our DFT code, r²SCAN single point with band energies (40 atoms, 40 k-points, bands at 4 k-points): 12 s on 16 vCPUs (AMD EPYC).", "Our DFT code, r²SCAN DFPT Γ-point phonons, permittivity and Born charges with their ground state (40 atoms, 40 k-points, further k-points of its own for the field's response): 10 min on 16 vCPUs (AMD EPYC).", "Our DFT code, r²SCAN DFPT Γ-point phonons with their ground state (40 atoms, 96 k-points): 39 min on 16 vCPUs (AMD EPYC).", "pydefect, finite-size charge corrections, 12 runs: 2 to 9 s each on 4 vCPUs (AMD EPYC), summing to 41 s.", "Its runs, timed or not, include those on the perfect crystal, and the semilocal search for the defect's structures."]}}